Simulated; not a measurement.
{"formula": "NaTlCoCl4", "space_group": "P2_1/m", "property": "band gap", "method": {"name": "HSE06, without phonons or spin–orbit coupling, but for the values that name the coupling", "program": "dft", "known_error": "In our tests on 44 magnetic insulators of 3d metals, HSE06 missed the measured gap, mostly an edge of absorption, by 0.7 eV on average, and was usually too wide."}, "notes": ["Whether the gap is direct is judged in the zone of the magnetic cell, which is twice as large as the crystal's primitive cell and folds its bands.", "Excitations within a partly filled d shell can absorb light far below this gap.", "That is with the moments along c, and is only an estimate, since a magnet's band edges may be other states in the two methods.", "The remaining notes are on the crystal's structure and ground state.", "r²SCAN+U+rVV10 can choose the wrong magnetic order, or give one to a crystal that really has none."], "values": {"band_gap_eV": 4.35, "gap_type": "indirect, but nearly direct", "least_direct_gap_eV": 4.37, "band_gap_with_spin_orbit_eV": 4.32, "sizes_of_the_largest_moments_within_atomic_spheres_μB": {"Co": 2.58}}, "structure": {"cell": {"a": 6.614, "b": 6.828, "c": 8.443, "beta": 107.81}, "sites": [["Na", "2e", 0.2251, 0.25, 0.0578], ["Tl", "2e", 0.2446, 0.25, 0.5598], ["Co", "2e", 0.7731, 0.25, 0.1769], ["Cl", "2e", 0.5482, 0.25, 0.915], ["Cl", "2e", 0.5866, 0.25, 0.3618], ["Cl", "4f", -0.0053, 0.4957, 0.7794]], "relaxed_in": "r²SCAN+U+rVV10 (U = 2.3 eV on Co)", "starting_structure": "a calculated one from the Alexandria database"}, "ground_state": {"method": "r²SCAN+U+rVV10", "program": "dft", "energy_above_hull_meV_per_atom": 47, "band_gap_eV": 3.41, "band_gap_with_spin_orbit_eV": 3.39, "magnetic_order": "antiferromagnetic"}, "notes_on_the_results": {"notes": ["The gap with spin–orbit coupling is HSE06's, less the 0.03 eV that the coupling takes from the gap in r²SCAN+U+rVV10 on this structure."]}, "run_times": {"this_property": ["HSE06 single point with band energies (28 atoms, 12 k-points, bands at 7 k-points, spin-polarised): 54 s on 32 vCPUs (AMD EPYC)."]}}